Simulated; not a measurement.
{"series": "Permittivity and gap: perovskite CaTiO₃ with 6 M for Ca and 6 Al for Ti in 8 formula units, with its cations in a quasi-random order, stress-free", "what_changes": "M", "about": "These values are gathered from the members' own records, and the series may have further members that aren't given here. A pair of members is compared in the methods that have both. The methods disagree on it if two put it in opposite orders, each by more than any stated margin, and it's otherwise too close to tell if one is within that margin. Signs are counted likewise. A percentage is null where the mean size is within the margin. Agreement between methods doesn't show that they're right.", "quantities": [{"quantity": "1000 over the mean static permittivity", "methods_and_checks": ["DFT in VASP at 0 K, in small ordered cells, from structures that the learned potential PET-MAD proposed. Each functional has its own relaxations. A ferroelectric cell's permittivity is that of one frozen domain. So a dopant or strain that makes it more polar can lower it here, and yet raise it at room temperature, by bringing the Curie point nearer. No such permittivity has a check against measurements. Of the checks against measurements that bear on such cells, r²SCAN+rVV10 passed 2 and missed 1, as the members' records say. It missed the check of changes with doping and alloying. A doped cell is one arrangement in one shape of cell, either of which can decide the sign of a change. Undoped CaTiO₃'s permittivity in r²SCAN+rVV10 is about 290 to 590 along its axes, against a measured 170 at room temperature (quoted by Železný and others)."], "members": [{"member": "La", "note": "As the cell repeats, its remaining Ca and Ti atoms form endless rows of sites under 4 Å apart.", "r²SCAN+rVV10": 31.1, "PBEsol": 28.4, "LDA": 30.8}, {"member": "Nd", "note": "As the cell repeats, its remaining Ca and Ti atoms form endless rows of sites under 4 Å apart.", "r²SCAN+rVV10": 36.1, "PBEsol": 35.9, "LDA": 38.2}, {"member": "Y", "note": "As the cell repeats, its remaining Ca and Ti atoms form endless rows of sites under 4 Å apart. By formal charges, its ions' shifts give a polarisation in µC/cm² of 1.1 in r²SCAN+rVV10, 1.1 in PBEsol and 1 in the LDA. Its own record lists a doubt.", "r²SCAN+rVV10": 46.2, "PBEsol": 44.5, "LDA": 48.1}], "agreement": {"margin": 0.5, "all methods": {"on_each_member's_sign": {"agree": 3, "disagree": 0}, "on_each_pair's_order": {"agree": 3, "disagree": 0}}, "PBEsol against r²SCAN+rVV10": {"on_each_member's_sign": {"agree": 3, "disagree": 0}, "on_each_pair's_order": {"agree": 3, "disagree": 0}, "mean_difference": -1.53, "mean_absolute_difference_as_percent_of_the_mean_size": 4.1, "mean_absolute_difference_in_changes_between_members_as_percent_of_their_mean_size": 16.6}, "LDA against r²SCAN+rVV10": {"on_each_member's_sign": {"agree": 3, "disagree": 0}, "on_each_pair's_order": {"agree": 3, "disagree": 0}, "mean_difference": 1.23, "mean_absolute_difference_as_percent_of_the_mean_size": 3.8, "mean_absolute_difference_in_changes_between_members_as_percent_of_their_mean_size": 15.9}}}, {"quantity": "the permittivity between fields of ±1 MV/cm along the most polarisable axis", "methods_and_checks": ["DFT in VASP at 0 K, in small ordered cells, from structures that the learned potential PET-MAD proposed. Each functional has its own relaxations. For such cells it has no check against measurements. A doped cell is one arrangement in one shape of cell, either of which can decide the sign of a change."], "members": [{"member": "La", "note": "As the cell repeats, its remaining Ca and Ti atoms form endless rows of sites under 4 Å apart.", "r²SCAN+rVV10": 37.0, "PBEsol": 40.8, "LDA": 37.2}, {"member": "Nd", "note": "As the cell repeats, its remaining Ca and Ti atoms form endless rows of sites under 4 Å apart.", "r²SCAN+rVV10": 31.0, "PBEsol": 32.0, "LDA": 29.3}, {"member": "Y", "note": "As the cell repeats, its remaining Ca and Ti atoms form endless rows of sites under 4 Å apart. Its own record lists a doubt.", "r²SCAN+rVV10": 24.2, "PBEsol": 25.5, "LDA": 23.1}], "agreement": {"margin": 1.1, "all methods": {"on_each_member's_sign": {"agree": 3, "disagree": 0}, "on_each_pair's_order": {"agree": 3, "disagree": 0}}, "PBEsol against r²SCAN+rVV10": {"on_each_member's_sign": {"agree": 3, "disagree": 0}, "on_each_pair's_order": {"agree": 3, "disagree": 0}, "mean_difference": 2.03, "mean_absolute_difference_as_percent_of_the_mean_size": 6.6, "mean_absolute_difference_in_changes_between_members_as_percent_of_their_mean_size": 21.9}, "LDA against r²SCAN+rVV10": {"on_each_member's_sign": {"agree": 3, "disagree": 0}, "on_each_pair's_order": {"agree": 3, "disagree": 0}, "mean_difference": -0.867, "mean_absolute_difference_as_percent_of_the_mean_size": 3.3, "mean_absolute_difference_in_changes_between_members_as_percent_of_their_mean_size": 14.8}}}, {"quantity": "the gap, in eV", "methods_and_checks": ["DFT in VASP at 0 K, in small ordered cells, from structures that the learned potential PET-MAD proposed. Each functional has its own relaxations, but for the hybrids and any G₀W₀, which are on the r²SCAN+rVV10 structures. Of the checks against measurements that bear on such cells, HSE06 passed 1 and missed none, as the members' records say. A doped cell is one arrangement in one shape of cell, either of which can decide the sign of a change."], "members": [{"member": "La", "note": "As the cell repeats, its remaining Ca and Ti atoms form endless rows of sites under 4 Å apart.", "r²SCAN+rVV10": 3.17, "PBEsol": 2.83, "LDA": 2.84, "HSE06": 4.37, "dielectric-dependent hybrid": 4.66}, {"member": "Nd", "note": "As the cell repeats, its remaining Ca and Ti atoms form endless rows of sites under 4 Å apart.", "r²SCAN+rVV10": 3.28, "PBEsol": 2.93, "LDA": 2.95, "HSE06": 4.49, "dielectric-dependent hybrid": 4.83}, {"member": "Y", "note": "As the cell repeats, its remaining Ca and Ti atoms form endless rows of sites under 4 Å apart. Its own record lists a doubt.", "r²SCAN+rVV10": 3.46, "PBEsol": 3.12, "LDA": 3.14, "HSE06": 4.72, "dielectric-dependent hybrid": 5.18}], "agreement": {"margin": 0.02, "all methods": {"on_each_member's_sign": {"agree": 3, "disagree": 0}, "on_each_pair's_order": {"agree": 3, "disagree": 0}}, "PBEsol against r²SCAN+rVV10": {"on_each_member's_sign": {"agree": 3, "disagree": 0}, "on_each_pair's_order": {"agree": 3, "disagree": 0}, "mean_difference": -0.343, "mean_absolute_difference_as_percent_of_the_mean_size": 10.4, "mean_absolute_difference_in_changes_between_members_as_percent_of_their_mean_size": 3.4}, "LDA against r²SCAN+rVV10": {"on_each_member's_sign": {"agree": 3, "disagree": 0}, "on_each_pair's_order": {"agree": 3, "disagree": 0}, "mean_difference": -0.327, "mean_absolute_difference_as_percent_of_the_mean_size": 9.9, "mean_absolute_difference_in_changes_between_members_as_percent_of_their_mean_size": 3.4}, "HSE06 against r²SCAN+rVV10": {"on_each_member's_sign": {"agree": 3, "disagree": 0}, "on_each_pair's_order": {"agree": 3, "disagree": 0}, "mean_difference": 1.22, "mean_absolute_difference_as_percent_of_the_mean_size": 37.0, "mean_absolute_difference_in_changes_between_members_as_percent_of_their_mean_size": 20.7}, "dielectric-dependent hybrid against r²SCAN+rVV10": {"on_each_member's_sign": {"agree": 3, "disagree": 0}, "on_each_pair's_order": {"agree": 3, "disagree": 0}, "mean_difference": 1.59, "mean_absolute_difference_as_percent_of_the_mean_size": 48.0, "mean_absolute_difference_in_changes_between_members_as_percent_of_their_mean_size": 79.3}}}]}